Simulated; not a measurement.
{"formula": "NiAuSn2", "space_group": "P-3m1", "property": "plasma frequency and Fermi velocity", "method": {"name": "r²SCAN", "program": "The DFT code and BoltzTraP2 26.3.1", "known_error": "In our tests on 28 metals, its plasma frequencies missed the measured ones by 13% in the median and were mostly too high, most of all in the magnets Fe and FeSn, at 1.7 and 2.6 times the measured."}, "notes": ["BoltzTraP2 interpolated the bands from 306 irreducible k-points. The sums over the Fermi surface are at 300 K, without spin–orbit coupling. The plasma frequency is Drude's, unscreened. All electrons are taken to have one mean free path λ, which isn't calculated. Correlations that make electrons heavier are left out."], "values": {"plasma_frequency_eV": 6.37, "rms_fermi_velocity_1e5_m_per_s": 7.72, "resistivity_times_mean_free_path_1e-16_ohm_m2": 10.7, "lowest_plasma_frequency_eV": 4.89, "highest_plasma_frequency_eV": 7.0, "resistivity_times_mean_free_path_along_best_axis_1e-16_ohm_m2": 9.22, "resistivity_times_mean_free_path_along_worst_axis_1e-16_ohm_m2": 15.7}, "structure": {"cell": {"a": 4.126, "c": 5.298}, "sites": [["Ni", "1a", 0, 0, 0], ["Au", "1b", 0, 0, 0.5], ["Sn", "2d", "1/3", "2/3", 0.21]], "relaxed_in": "r²SCAN", "starting_structure": "a calculated one from the Materials Project"}, "ground_state": {"method": "r²SCAN", "program": "dft", "energy_above_hull_meV_per_atom": 0, "magnetic_order": "none"}, "notes_on_the_results": {"notes": ["The plasma frequency is 7.00 eV in the ab plane and 4.89 along c, with a root mean square of 6.37. On their own k-mesh, these sums have 0.51 states per eV and atom at the Fermi level.", "The resistivity times λ is 9.22 × 10⁻¹⁶ Ω m² in the ab plane and 15.7 along c, with a harmonic mean of 10.7."]}, "run_times": {"this_property": ["r²SCAN single point with band energies, 3 runs (4 atoms, 800 k-points): from 10 s (bands at 101 k-points) to 15 s (bands at 306 k-points) on 4 vCPUs (AMD EPYC), summing to 39 s.", "BoltzTraP2, band interpolation and Boltzmann transport, 2 runs (4 atoms, 4 bands): 7 s (101 irreducible k-points) and 9 s (306 irreducible k-points) on 4 vCPUs (Intel Xeon).", "Together these used 3.7 vCPU-minutes."]}}